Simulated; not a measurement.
{"material": "ZrIr₂ on Ge(110)", "family": "metallic compounds on silicon and germanium", "design": {"semiconductor": "Ge", "face": "(110)", "contact": "ZrIr2"}, "name": "ZrIr₂ on Ge(110)", "semiconductor": "Ge", "semiconductor_face": "(110)", "contact": "ZrIr2", "contact_structure": "relaxed from COD 1522490", "contact_space_group": "Fd-3m", "spin": "none, so any magnetic order is left out", "terminating_element": null, "segregated_element": null, "method": "Periodic cells of alternating semiconductor and contact, each with two interfaces and its own orientation of the contact, which takes the strain. The learned potential PET-MAD chose each cell's endings and arrangement. Our DFT code then relaxed all but the semiconductor's middle in r²SCAN (PAW, 480 eV). A barrier joins r²SCAN's Fermi level to the bulk's HSE06 band edges through the electrostatic potential in that middle, with spin–orbit coupling in the valence edge. It and the interface energy are means of the cell's two interfaces. The interface energy is against the bulk semiconductor and the strained contact, whose strain energy is the learned potential's, at the chemical potentials given, which are in the middle of any range that is left free, and against the pure element for any added atoms. That with no reservoir has each cell at the potentials that favour it least, of those that the two crystals allow. A relaxation has settled once its forces are under 0.12 eV/Å and the next step promises under 0.03 eV, or once they are under 0.35 eV/Å and two steps have gained under 0.03 eV.", "check_against_measurements": {"summary": "This method failed its comparison with measurements on such contacts. Against published barriers of 12 compound contacts on Si and Ge, half of them sputtered nitrides and most with one reading, it was 0.30 eV off (root mean square). The difference between two contacts was 0.36 eV off, which is worse than the 0.26 eV of predicting none, and had the right sign in only 7 of 18 pairs that differ by 0.2 eV or more. Three of the nitrides, including the worst miss, had an amorphous layer at the interface, which the calculation lacks, but it fails without them too. SiGe and interface energies are unchecked. So these values are this method's, and aren't known to be a real contact's.", "properties": {}}, "known_limit": "In the comparison with measurements, six of the seven contacts on Ge whose electron barriers were calculated under 0.35 eV measure 0.49 to 0.60 eV. So a low calculated electron barrier on Ge, or a high one for holes, is probably not a real contact's.", "notes": ["every interface is clean and at 0 K; the search lets the outer 3 to 4 Å of each crystal mix, which for a reactive metal can take up most or all of the contact, as that may be only 11 Å thick", "the search is short and can miss the lowest arrangement, and the barriers have no image lowering or band bending", "the k-mesh is shifted to leave out the zone's centre, so states at a band's very edge aren't sampled; a negative barrier means that the Fermi level lies in the band, and its size is rough", "VASP supplied the band edges' small steps from the k-mesh to the true extrema, and the spin–orbit shift"], "caution": "Some of these results are doubtful; see the notes after them.", "electron_barrier_eV": 0.43, "hole_barrier_eV": 0.22, "hse06_band_gap_eV": 0.65, "interface_energy_J_per_m2": 0.36, "interface_energy_with_no_reservoir_J_per_m2": 0.62, "values_are": "means over the cells", "cells_without_a_result": 0, "barrier_standard_error_eV": 0.14, "barrier_standard_error_is": "from the 0.14 eV by which such a contact's cells usually scatter", "chemical_potentials_against_the_elements_eV": {"Ge": 0.0, "Zr": -1.12, "Ir": -0.56}, "cells": [{"contact_face": "(110)", "contact_strains_percent": [-5.9, -5.9], "area_angstrom2": 68.3, "formula": "Ge78Ir34Zr19", "electron_barrier_eV": 0.43, "hole_barrier_eV": 0.22, "interface_energy_J_per_m2": 0.36, "k_mesh": [4, 4, 1], "largest_force_eV_per_angstrom": 0.077, "relaxation_settled": true, "thickest_mixed_layer_angstrom": 3.3, "contact_atoms": 53, "contact_atoms_over_3.6_angstrom_from_the_semiconductors": 22, "structure_from_the_learned_potential": {"lattice_angstrom": [[4.013, 5.676, 0.0], [-8.027, 5.676, 0.0], [2.049, -4.117, 38.354]], "species": ["Ir", "Ir", "Ir", "Ir", "Ir", "Zr", "Zr", "Ir", "Zr", "Zr", "Ge", "Ir", "Ir", "Ir", "Ir", "Ir", "Ge", "Ge", "Ge", "Ge", "Ge", "Zr", "Zr", "Ge", "Ge", "Ge", "Ge", "Ge", "Ge", "Ge", "Ge", "Ge", "Ge", "Ge", "Ge", "Ge", "Ge", "Ge", "Ge", "Ge", "Ge", "Ge", "Ge", "Ge", "Ge", "Ge", "Ge", "Ge", "Ge", "Ge", "Ge", "Ge", "Ge", "Ge", "Ge", "Ge", "Ge", "Ge", "Ge", "Ge", "Ge", "Ge", "Ge", "Ge", "Ge", "Ge", "Ge", "Ge", "Ge", "Ge", "Ge", "Ge", "Ge", "Ge", "Ge", "Ge", "Ge", "Ge", "Ge", "Ge", "Ge", "Ge", "Ge", "Ge", "Ge", "Ge", "Ge", "Ge", "Ge", "Ge", "Ge", "Ge", "Ge", "Zr", "Ge", "Ir", "Ir", "Ir", "Ir", "Ge", "Ir", "Ir", "Zr", "Zr", "Ir", "Zr", "Zr", "Ir", "Ir", "Ir", "Ir", "Ir", "Ir", "Zr", "Zr", "Zr", "Zr", "Ir", "Ir", "Ir", "Ir", "Ir", "Ir", "Ir", "Ir", "Zr", "Zr", "Zr", "Zr", "Ir", "Ir"], "cartesian_positions_angstrom": [[-2.027, 7.78, -16.585], [-2.294, 3.52, -16.545], [2.141, 5.09, -16.547], [-6.471, 6.643, -16.516], [-6.173, 4.38, -15.429], [-3.682, 5.706, -15.475], [-0.672, 5.751, -15.093], [1.635, 7.075, -14.946], [-4.64, 8.75, -15.247], [0.193, 2.841, -15.118], [-0.267, 8.617, -15.038], [-0.121, 0.15, -14.525], [-5.599, 6.586, -13.801], [1.623, 4.66, -13.73], [-2.42, 7.726, -13.744], [-2.343, 3.781, -13.666], [-2.706, 10.259, -12.912], [-1.166, 1.682, -12.689], [-3.55, 5.629, -12.64], [-0.476, 4.72, -12.398], [1.318, 2.591, -12.338], [-0.105, 7.639, -12.35], [-3.985, 8.294, -11.625], [2.03, 6.842, -10.243], [-4.01, 10.972, -10.211], [-3.944, 5.8, -10.134], [-0.161, 5.588, -10.089], [-6.177, 7.062, -10.052], [-1.913, 7.372, -9.999], [-2.017, 2.718, -8.179], [-3.952, 4.294, -8.082], [1.983, 2.816, -8.035], [-0.049, 4.207, -8.032], [-4.02, 9.923, -8.004], [-1.968, 8.593, -7.929], [-2.007, 7.095, -6.02], [-6.02, 7.095, -6.02], [2.007, 7.095, -6.02], [-4.013, 5.676, -6.02], [-8.027, 5.676, -6.02], [0.0, 5.676, -6.02], [-4.013, 4.257, -4.013], [-4.013, 9.932, -4.013], [0.0, 4.257, -4.013], [-2.007, 8.514, -4.013], [-6.02, 8.514, -4.013], [-2.007, 2.838, -4.013], [-2.007, 7.095, -2.007], [-6.02, 7.095, -2.007], [2.007, 7.095, -2.007], [-4.013, 5.676, -2.007], [-8.027, 5.676, -2.007], [0.0, 5.676, -2.007], [-4.013, 4.257, 0.0], [-4.013, 9.932, 0.0], [0.0, 4.257, 0.0], [-2.007, 8.514, 0.0], [-6.02, 8.514, 0.0], [-2.007, 2.838, 0.0], [-2.007, 7.095, 2.007], [-6.02, 7.095, 2.007], [2.007, 7.095, 2.007], [-4.013, 5.676, 2.007], [-8.027, 5.676, 2.007], [0.0, 5.676, 2.007], [-4.013, 4.257, 4.013], [-4.013, 9.932, 4.013], [0.0, 4.257, 4.013], [-2.007, 8.514, 4.013], [-6.02, 8.514, 4.013], [-2.007, 2.838, 4.013], [-2.007, 7.095, 6.02], [-6.02, 7.095, 6.02], [2.007, 7.095, 6.02], [-4.013, 5.676, 6.02], [-8.027, 5.676, 6.02], [0.0, 5.676, 6.02], [-2.054, 8.63, 7.917], [-3.984, 4.217, 7.985], [-6.024, 8.508, 8.036], [0.009, 4.267, 8.047], [-1.955, 2.818, 8.049], [-4.052, 10.009, 8.145], [-2.048, 7.222, 9.838], [-0.001, 5.865, 9.908], [-3.966, 5.692, 9.922], [-6.107, 7.064, 10.046], [-1.896, 1.394, 10.055], [-4.086, 11.11, 10.443], [-2.313, 8.08, 12.132], [-5.836, 8.439, 12.104], [-2.821, 4.99, 12.176], [-2.309, 2.578, 12.173], [-5.626, 5.172, 12.246], [-0.287, 5.499, 12.296], [-4.074, 10.007, 12.831], [-4.083, 7.069, 13.516], [-0.305, 7.652, 13.564], [0.302, 3.51, 13.536], [-0.18, 0.984, 13.835], [-3.932, 4.484, 14.402], [-1.95, 2.678, 14.635], [-1.653, 5.709, 14.885], [1.346, 5.772, 14.958], [-6.196, 5.747, 14.836], [-2.497, 8.786, 14.988], [-5.707, 8.515, 15.084], [3.734, 5.548, 16.278], [-0.028, 8.255, 16.291], [-4.163, 6.383, 16.307], [-0.112, 3.412, 16.302], [-0.136, 5.817, 17.235], [-4.097, 8.812, 17.213], [-6.631, 7.341, 17.866], [-2.631, 4.532, 17.66], [-5.622, 4.441, 17.671], [-1.713, 1.595, 17.701], [1.883, 4.423, 17.912], [-2.114, 7.323, 17.682], [-0.034, 7.828, 19.076], [-3.937, 10.68, 19.06], [-0.327, 3.851, 19.028], [-4.241, 6.851, 19.064], [-4.143, 4.529, 20.088], [-0.195, 1.569, 20.209], [1.386, 5.862, 20.317], [-2.588, 8.782, 20.385], [-5.669, 8.67, 20.548], [-1.648, 5.876, 20.363], [-2.195, 3.069, 20.704], [-6.104, 5.957, 20.816]]}, "structure_relaxed_in_r2scan": {"lattice_angstrom": [[4.013, 5.676, 0.0], [-8.027, 5.676, 0.0], [2.02, -4.099, 38.384]], "species": ["Ir", "Ir", "Ir", "Ir", "Ir", "Zr", "Zr", "Ir", "Zr", "Zr", "Ge", "Ir", "Ir", "Ir", "Ir", "Ir", "Ge", "Ge", "Ge", "Ge", "Ge", "Zr", "Zr", "Ge", "Ge", "Ge", "Ge", "Ge", "Ge", "Ge", "Ge", "Ge", "Ge", "Ge", "Ge", "Ge", "Ge", "Ge", "Ge", "Ge", "Ge", "Ge", "Ge", "Ge", "Ge", "Ge", "Ge", "Ge", "Ge", "Ge", "Ge", "Ge", "Ge", "Ge", "Ge", "Ge", "Ge", "Ge", "Ge", "Ge", "Ge", "Ge", "Ge", "Ge", "Ge", "Ge", "Ge", "Ge", "Ge", "Ge", "Ge", "Ge", "Ge", "Ge", "Ge", "Ge", "Ge", "Ge", "Ge", "Ge", "Ge", "Ge", "Ge", "Ge", "Ge", "Ge", "Ge", "Ge", "Ge", "Ge", "Ge", "Ge", "Ge", "Zr", "Ge", "Ir", "Ir", "Ir", "Ir", "Ge", "Ir", "Ir", "Zr", "Zr", "Ir", "Zr", "Zr", "Ir", "Ir", "Ir", "Ir", "Ir", "Ir", "Zr", "Zr", "Zr", "Zr", "Ir", "Ir", "Ir", "Ir", "Ir", "Ir", "Ir", "Ir", "Zr", "Zr", "Zr", "Zr", "Ir", "Ir"], "cartesian_positions_angstrom": [[-2.017, 7.814, -16.618], [-2.276, 3.519, -16.551], [2.206, 5.13, -16.578], [-6.469, 6.615, -16.565], [-6.178, 4.389, -15.398], [-3.683, 5.678, -15.46], [-0.702, 5.754, -15.001], [1.63, 7.006, -14.878], [-4.619, 8.769, -15.326], [0.189, 2.8, -15.077], [-0.266, 8.584, -15.045], [-0.101, 0.16, -14.42], [-5.572, 6.658, -13.804], [1.676, 4.57, -13.719], [-2.473, 7.722, -13.788], [-2.342, 3.748, -13.685], [-2.558, 10.259, -12.885], [-1.208, 1.749, -12.581], [-3.556, 5.596, -12.616], [-0.481, 4.787, -12.427], [1.239, 2.595, -12.224], [-0.191, 7.668, -12.315], [-4.005, 8.29, -11.705], [2.049, 6.788, -10.182], [-4.01, 10.9, -10.209], [-3.953, 5.813, -10.114], [-0.181, 5.577, -10.08], [-6.204, 7.026, -10.024], [-1.946, 7.37, -9.986], [-2.019, 2.726, -8.169], [-3.959, 4.293, -8.068], [1.99, 2.806, -8.033], [-0.039, 4.197, -8.017], [-4.015, 9.91, -7.98], [-1.967, 8.586, -7.923], [-2.007, 7.095, -6.02], [-6.02, 7.095, -6.02], [2.007, 7.095, -6.02], [-4.013, 5.676, -6.02], [-8.027, 5.676, -6.02], [0.0, 5.676, -6.02], [-4.013, 4.257, -4.013], [-4.013, 9.932, -4.013], [0.0, 4.257, -4.013], [-2.007, 8.514, -4.013], [-6.02, 8.514, -4.013], [-2.007, 2.838, -4.013], [-2.007, 7.095, -2.007], [-6.02, 7.095, -2.007], [2.007, 7.095, -2.007], [-4.013, 5.676, -2.007], [-8.027, 5.676, -2.007], [0.0, 5.676, -2.007], [-4.013, 4.257, 0.0], [-4.013, 9.932, 0.0], [0.0, 4.257, 0.0], [-2.007, 8.514, 0.0], [-6.02, 8.514, 0.0], [-2.007, 2.838, 0.0], [-2.007, 7.095, 2.007], [-6.02, 7.095, 2.007], [2.007, 7.095, 2.007], [-4.013, 5.676, 2.007], [-8.027, 5.676, 2.007], [0.0, 5.676, 2.007], [-4.013, 4.257, 4.013], [-4.013, 9.932, 4.013], [0.0, 4.257, 4.013], [-2.007, 8.514, 4.013], [-6.02, 8.514, 4.013], [-2.007, 2.838, 4.013], [-2.007, 7.095, 6.02], [-6.02, 7.095, 6.02], [2.007, 7.095, 6.02], [-4.013, 5.676, 6.02], [-8.027, 5.676, 6.02], [0.0, 5.676, 6.02], [-2.056, 8.615, 7.907], [-3.998, 4.211, 7.982], [-6.023, 8.514, 8.018], [-0.006, 4.262, 8.034], [-1.966, 2.816, 8.038], [-4.043, 9.995, 8.125], [-2.068, 7.216, 9.842], [-0.012, 5.862, 9.894], [-3.952, 5.676, 9.926], [-6.105, 7.068, 10.031], [-1.886, 1.362, 10.022], [-4.087, 11.081, 10.414], [-2.291, 8.13, 12.124], [-5.837, 8.456, 12.086], [-2.816, 4.876, 12.126], [-2.286, 2.51, 12.145], [-5.644, 5.242, 12.228], [-0.302, 5.556, 12.275], [-4.111, 10.076, 12.793], [-4.1, 7.138, 13.508], [-0.287, 7.688, 13.545], [0.312, 3.565, 13.506], [-0.119, 1.068, 13.79], [-3.902, 4.531, 14.347], [-1.924, 2.691, 14.654], [-1.628, 5.709, 14.792], [1.382, 5.792, 14.874], [-6.173, 5.755, 14.807], [-2.512, 8.787, 14.968], [-5.722, 8.525, 15.09], [3.757, 5.586, 16.225], [-0.056, 8.286, 16.276], [-4.154, 6.373, 16.313], [-0.093, 3.353, 16.33], [-0.14, 5.808, 17.172], [-4.072, 8.826, 17.177], [-6.628, 7.351, 17.96], [-2.605, 4.522, 17.61], [-5.628, 4.463, 17.616], [-1.716, 1.588, 17.692], [1.897, 4.464, 17.892], [-2.108, 7.31, 17.713], [-0.008, 7.85, 19.039], [-3.931, 10.703, 19.049], [-0.291, 3.85, 19.039], [-4.254, 6.867, 19.044], [-4.148, 4.544, 20.05], [-0.199, 1.58, 20.245], [1.402, 5.848, 20.326], [-2.593, 8.81, 20.361], [-5.659, 8.655, 20.7], [-1.629, 5.896, 20.301], [-2.211, 3.092, 20.731], [-6.086, 5.953, 20.868]]}}], "notes_on_the_results": {"notes": ["in its cell the two crystals have mixed, so the interface isn't abrupt: the barrier there is that of the mixed layer found, and not of the contact's own crystal and face, and the interface energy includes the heat of that reaction, as far as this thin cell and short search let it go", "the search could add or remove atoms at the chemical potentials given, as if from a reservoir, and the interface energy includes what that gained; had the two crystals been their only source, with pure elements left over, the same cells would give 0.62 J/m², or less if those elements reacted in turn"]}, "run_times": ["structure search with the learned potential PET-MAD (131 atoms): 758 s on 16 vCPUs (AMD EPYC).", "r²SCAN relaxation in our DFT code (131 atoms): 251 s on 16 vCPUs (AMD EPYC).", "r²SCAN single point in our DFT code (131 atoms): 663 s on 16 vCPUs (AMD EPYC)."]}